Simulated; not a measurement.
{"property": "adsorption energy", "adsorbate": "Ti(OMe)4", "adsorbate_name": "tetramethoxotitanium", "adsorbate_formula": "C4H12O4Ti", "surface": "bare Mo(110)", "series": ["Adsorption of compounds of Ti on bare Mo(110), changing the ligands", "Adsorption of Ti(OMe)4 on the close-packed faces of bare metals, changing the metal", "Adsorption of Ti(OMe)4 on the metals, nitrides and oxides that meet in selective deposition, changing the surface"], "definition": "The energy of the slab with one adsorbate, less those of the relaxed clean slab and the free adsorbate, so that a negative one means binding. It has no zero-point, thermal or spin–orbit term.", "method": "Plane-wave PAW DFT, with a dipole correction and Gaussian smearing of 0.2 eV, extrapolated to none. r²SCAN+rVV10 relaxed the slabs at a cutoff of 570 eV with a Γ-centred 3×3 mesh. rev-vdW-DF2 and vdW-DF2 each relaxed the lowest structure and its references again, with no search of its own (so a looser form may be lower in it) and with the slab scaled to its own lattice, at 510 eV (570 for vdW-DF2). The free adsorbate is in a box, at Γ with 0.01 eV of smearing, relaxed from a conformer that the learned potential OrbMol chose. The DFT code's cutoffs are the middle of a smooth edge, and its single points have its search for lower electronic states. The slab's runs have no spin, and that with the adsorbate was tested for a magnetic state.", "slab": "The slab was cut from the bulk crystal, with 4 atomic layers. The lowest 2 are held at the bulk's places. Its cell has 64 Mo, and one adsorbate on one side, which is 0.89 per nm².", "search": "The learned potential PET-MAD with D3 and another learned potential proposed poses from 240 starts and 48 further moves. DFT took a few steps in 10 trials, and went on to relax 4. The search was for the whole molecule, and didn't look for its reactions, whose products may lie much lower. Starts were put in contact, so a barrier may lie between the gas and a structure here.", "known_errors": "Against 16 measured energies of NH₃ and small organic molecules on Cu, Ag, Au and Pt, r²SCAN+rVV10 failed our check. It missed them by 0.22 eV on average (31% of their mean), always binding too strongly, and changes between like cases by 0.22 eV (42%). The other methods' errors in the energies were 11% in rev-vdW-DF2, 34% in vdW-DF2 and 55% in RPBE (4 cases). None of those adsorbates had Ti. Against the RPA on its own structures, on Cu, Ru, Mo and TiN, r²SCAN+rVV10 bound molecules more strongly by 0.42 eV on average (44%, in 38 cases), and atoms and radicals by 0.45 eV (12%, in 17). rev-vdW-DF2 did so by 21% and 13%. In 70 random cases, two searches that were at least as thorough as this one differed by over 0.05 eV in five (by up to 1.2 eV, or about 50%), and in a sixth only one of them found a minimum with the molecule whole. So a lower structure is missed in a few per cent or more. In 25 cases, 1.3 to 2 times the area moved the energy by 0.02 eV on average (1%), and 0.19 at most. On ten metallic faces two more held layers moved CO's and O's energies by 0.06 eV on average (2%), and by 0.13 at most.", "notes": ["The energies count from a single molecule, but its vapour can be largely dimers or larger clusters, from which it would bind less strongly."], "adsorption_energy_eV": {"r²SCAN+rVV10": -3.42, "rev-vdW-DF2": -3.0, "vdW-DF2": -2.03}, "agreement": "The 3 functionals agree on the sign. They span 1.39 eV, or 41% of r²SCAN+rVV10's value.", "log10_of_the_desorption_rate_per_s": {"about": "Only an estimate, which takes the binding energy for the barrier. Its prefactor of 1e16 per second is assumed, and could be off by two or three powers of ten. Each 0.1 eV of error in the energy is about another, and r²SCAN+rVV10 mostly binds too strongly, so the true rate is probably higher, and may lie outside the range. A reaction may come first.", "150 °C": {"r²SCAN+rVV10": -25, "range_over_the_functionals": [-25, -8]}, "300 °C": {"r²SCAN+rVV10": -14, "range_over_the_functionals": [-14, -2]}}, "in_r²SCAN+rVV10": {"geometry": {"about": "A bond here is a distance within 0.4 Å of the sum of two covalent radii, or 0.3 Å with H.", "binding": "Its Ti is bonded to 2 Mo of the surface; 4 of its O are each bonded to 1 Mo of the surface.", "bonds_to_the_surface": {"adsorbate Ti (which had bonds to 4 O) to surface Mo": {"ang": [2.64, 2.64], "bond_index_ICOBI": [0.52, 0.52]}, "adsorbate O (which had bonds to 1 C and 1 Ti) to surface Mo": {"ang": [2.14, 2.14, 2.16, 2.16], "bond_index_ICOBI": [0.39, 0.39, 0.35, 0.35]}}, "height_of_its_lowest_Ti_over_the_outermost_Mo_ang": 2.09, "its_most_changed_bonds_free_and_adsorbed_ang": {"Ti–O": [[1.804, 1.997], [1.804, 1.997], [1.804, 1.952], [1.804, 1.952]], "C–O": [[1.401, 1.417], [1.401, 1.416], [1.401, 1.409], [1.401, 1.409]]}, "largest_move_in_the_slab_but_for_H_ang": {"Mo": 0.16}, "shortest_distance_to_its_periodic_images_ang": 4.42}, "parts_of_the_energy_eV": {"straining_the_slab": 0.43, "straining_the_adsorbate": 2.96, "between_its_periodic_images_without_the_slab": 0.0, "joining_the_two_in_those_shapes": -6.81}, "rVV10's_term_within_the_whole_eV": -0.97, "bader_charges_e": {"net_on_the_adsorbate's_atoms": -0.96, "at_its_closest_bonds_before_and_after": {"adsorbate Ti (which had bonds to 4 O)": [2.26, 1.71], "adsorbate O (which had bonds to 1 C and 1 Ti)": [-1.17, -1.21], "surface Mo": [-0.07, 0.18]}}, "dipole_of_the_free_adsorbate_debye": 0.04, "work_function_clean_and_covered_eV": [4.74, 3.28], "d_band_centre_of_the_clean_site_from_the_fermi_level_eV": {"Mo": -0.22}, "other_relaxed_structures": [{"binding": "Its Ti is bonded to 1 Mo of the surface; 3 of its O are each bonded to 1 Mo of the surface.", "closest_bonds": ["adsorbate Ti (which had bonds to 4 O) to surface Mo, 2.66 Å", "adsorbate O (which had bonds to 1 C and 1 Ti) to surface Mo, 2.07 Å"], "energy_from_the_same_zero_eV": -3.42}], "structure": {"about": "In Å, from the slab's nearest atom, with z along the outward normal.", "cell_ang": [[10.891, 0.0, 0.0], [-3.63, 10.268, 0.0], [0.0, 0.0, 31.0]], "adsorbate": ["Ti -1.80 1.27 1.95", "C -4.50 2.26 3.03", "O -3.42 2.43 2.12", "H -5.04 1.33 2.82", "H -4.12 2.23 4.06", "H -5.19 3.10 2.93", "C 0.89 0.29 3.03", "O -0.18 0.12 2.12", "H 1.59 -0.55 2.93", "H 0.51 0.31 4.06", "H 1.43 1.22 2.82", "C -0.72 4.04 2.81", "O -0.66 2.85 2.05", "H -0.72 3.80 3.88", "H -1.64 4.60 2.58", "H 0.15 4.67 2.59", "C -2.89 -1.49 2.81", "O -2.95 -0.30 2.05", "H -2.90 -1.25 3.88", "H -1.97 -2.05 2.58", "H -3.76 -2.12 2.59"], "nearest_atoms_of_the_slab": ["Mo 0.00 0.00 0.00", "Mo -3.61 2.55 0.00", "Mo -2.76 -0.09 -0.09", "Mo -0.84 2.64 -0.09", "Mo -1.82 5.19 -0.17", "Mo -1.78 -2.64 -0.17", "Mo -4.55 -2.60 -0.20", "Mo 0.94 5.15 -0.20", "Mo -5.49 -0.01 -0.17", "Mo 1.88 2.56 -0.17", "Mo 2.73 -0.01 -0.16", "Mo -6.34 2.56 -0.16", "Mo 0.92 -2.57 -0.16", "Mo -4.53 5.12 -0.16"]}}, "as_the_other_functionals_relaxed_it": {"rev-vdW-DF2": {"lattice_longer_by_percent": 0.1, "bond_from_its_Ti_to_Mo_ang": 2.65}, "vdW-DF2": {"lattice_longer_by_percent": 2.7, "bond_from_its_Ti_to_Mo_ang": 2.73}}, "orbital_levels_from_the_vacuum_eV": {"about": "An empty level within 1.2 eV of the vacuum is left out.", "r²SCAN+rVV10": {"free_adsorbate": {"highest_filled": -6.44, "lowest_empty": -1.54}}}, "runs_below": "They are those on the slab with its adsorbate, and any that ran out of memory. The references' had like inputs, and are left out with their warnings. The first steps were stopped after six on purpose, which the DFT code can call a failure.", "run_times": ["run in the DFT code that needed more memory, 2 runs: 54 to 206 s each on 8 vCPUs (AMD EPYC, Intel Xeon).", "relaxations with a learned potential, and not DFT (85 atoms): 49 s on one shared H100.", "search for poses with the learned potential PET-MAD-S 1.6.0 and D3 (85 atoms): 1,032 s on 16 vCPUs (Intel Xeon).", "r²SCAN+rVV10 first steps from several poses in the DFT code, 3 runs (85 atoms): 930 to 6,327 s each on 8 vCPUs (AMD EPYC, Intel Xeon).", "r²SCAN+rVV10 relaxation, 5 runs (85 atoms): 507 to 6,251 s each on 8 vCPUs (AMD EPYC, Intel Xeon).", "r²SCAN+rVV10 single point, 2 runs (85 atoms): 303 to 1,567 s each on 16 vCPUs (AMD EPYC).", "rev-vdW-DF2 relaxation (85 atoms): 956 s on 8 vCPUs (AMD EPYC).", "rev-vdW-DF2 single point (85 atoms): 87 s on 16 vCPUs (AMD EPYC).", "vdW-DF2 relaxation (85 atoms): 435 s on 16 vCPUs (AMD EPYC).", "vdW-DF2 single point (85 atoms): 351 s on 16 vCPUs (Intel Xeon)."]}